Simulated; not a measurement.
{"formula": "HoVO4", "space_group": "I4_1/amd", "property": "relaxed structure and ground state", "method": {"name": "revPBE+D3", "program": "our DFT code", "in_general": "The crystal is relaxed with density functional theory in our DFT code, a plane-wave PAW code, using revPBE+D3, with spin. That is revPBE, a GGA functional, with the D3(BJ) correction for dispersion forces. DFT starts from a learned potential's guess (PET-MAD or PET-OMat) where that lies near the starting structure, and from the starting structure too where the guess goes far. A few collinear magnetic orders are tried wherever a moment survives, and the relaxation keeps the starting symmetry unless such an order lowers it. All this is at 0 K, for perfectly ordered crystals, without zero-point energy, spin–orbit coupling or a Hubbard U.", "caveats": ["Holding 4f in the core can leave false steps in formation energy against La and Lu, which keep it in the valence. We haven't measured them in revPBE+D3. A frozen 4f shell overstates the lanthanides' contraction. In our r²SCAN tests against measured cells, insulators' volumes were typically 2% too large with Pr or Nd and 1 to 2% too small with Dy to Tm, against 0.5% too large with Y, La or Lu.", "Our PAW files hold the 4f electrons of Ho in the core, as those of a trivalent ion, so its 4f moments and levels are left out unless a method treats that shell by name."]}, "notes": ["Ho is calculated as trivalent, with its 4f electrons held in the core, so their moment and levels are left out. Its PAW file is pslibrary's, regenerated by Quantum ESPRESSO 7.5's atomic code with an added f projector that was set by agreement with VASP.", "Holding 4f in the core can leave false steps in formation energy against La and Lu, which keep it in the valence. We haven't measured them in revPBE+D3. A frozen 4f shell overstates the lanthanides' contraction. In our r²SCAN tests against measured cells, insulators' volumes were typically 2% too large with Pr or Nd and 1 to 2% too small with Dy to Tm, against 0.5% too large with Y, La or Lu."], "values": {"volume_Å3_per_atom": 13.25, "density_g_per_cm3": 5.85, "formation_energy_eV_per_atom": -2.944, "band_gap_eV": 2.94, "least_direct_gap_eV": 2.94, "magnetic_order_without_4f_moments": "none"}, "structure": {"origin_choice": 2, "cell": {"a": 7.115, "c": 6.281}, "sites": [["Ho", "4a", 0, 0.75, 0.125], ["V", "4b", 0, 0.25, 0.375], ["O", "16h", 0, 0.0643, 0.2008]], "relaxed_in": "revPBE+D3", "starting_structure": "a measured one from the Crystallography Open Database", "before_relaxation": {"space_group": "I4_1/amd", "origin_choice": 2, "cell": {"a": 7.121, "c": 6.293}, "sites": [["Ho", "4a", 0, 0.75, 0.125], ["V", "4b", 0, 0.25, 0.375], ["O", "16h", 0, 0.064, 0.203]]}}, "measured": ["Measured at an unlisted temperature: a = 7.121 Å and c = 6.293 Å (Fuess and Kallel, Journal of Solid State Chemistry 5, 11, 1972; COD 1526061). The relaxed volume is 0.4% smaller. In the measured cell, the relaxed fractional coordinates put every atom within 0.02 Å of its measured place."], "notes_on_the_results": {"notes": ["Relaxed HoVO₄: space group I4_1/amd, 12 atoms in the primitive cell, 13.25 Å³ per atom, 5.85 g/cm³", "Neighbours: Ho has 8 O (4 at 2.29 and 4 at 2.44 Å) [distorted HoO₈ triangular dodecahedron]. V has 4 O at 1.72 Å [VO₄ tetrahedron, angles 101 to 114°]. O has 1 V at 1.72 Å and 2 Ho at 2.29 and 2.44 Å. The shortest Ho–V distance is 3.14 Å, Ho–Ho 3.89 Å and V–V 3.89 Å.", "Formation energy: −2.944 eV per atom, from hcp Ho (space group P6_3/mmc), bcc V (space group Im-3m) and O₂ molecules.", "Magnetism: no moments survive from a start with parallel spins. Ho's 4f moment is left out, since its 4f electrons are held in the core.", "Band gap (revPBE+D3): 2.94 eV, direct, at Γ."]}, "run_times": {"this_calculation": ["Our DFT code, revPBE+D3 single point, 2 runs (12 atoms): 4 s (256 k-points) and 6 s (4×4×4 k-mesh, spin-polarised) on 4 vCPUs (AMD EPYC).", "Our DFT code, revPBE+D3 relaxation (12 atoms, 4×4×4 k-mesh, 7 steps): 20 s on 4 vCPUs (AMD EPYC).", "Our DFT code, revPBE+D3 single point with band energies, 3 runs (12 atoms, 4×4×4 k-mesh): from 3 s (bands at 9 k-points) to 6 s (bands at 60 k-points) on 4 vCPUs (AMD EPYC), summing to 12 s.", "s-dftd3, D3 dispersion energies at several volumes (12 atoms): 2 s on 4 vCPUs (AMD EPYC).", "Together these used 2.9 vCPU-minutes."]}}